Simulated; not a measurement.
{"reaction": "[Bi(C₂H₅NO₂)(OH)(H₂O)₃]²⁺ + H₂O ⇌ [Bi(C₂H₄NO₂)(OH)(H₂O)₄]⁺ + H⁺", "what": "Loss of a proton from Bi(III) with 1 × glycinate, at a net charge of +2", "ligand": {"name": "glycinate", "as_a_neutral_molecule": "C₂H₅NO₂", "SMILES_without_its_movable_protons,_and_with_its_donors_numbered": "[NH2:1]CC([O-:2])=[O:3]"}, "about": "An equilibrium in water at 25 °C and infinite dilution, of the sort that decides what wet etches, cleans and polishes dissolve and keep in solution. A complex here has one central atom, and is given in its lowest form found, with whatever number of bound waters that has. Ions and ligands are crossed to fill series, so many of these species would really precipitate, polymerise or react further, or form too slowly to be seen, and none of that is considered.", "series": ["Loss of a proton from M(III) with 1 × glycinate, at a net charge of +2", "Loss of a proton from Bi(III) with 1 × L, at a net charge of +2", "Loss of a proton from Bi(III) with n × glycinate, at a net charge of +3 − n", "Loss of a proton from Bi(III) with 1 × glycinate, at a net charge of q"], "method": {"solvent": "There are two models of the water, both inside a continuum. The fuller one gives each solute 12 explicit outer waters, beyond any that are bound to its centre. The other has no outer waters. The continuum has no hydrogen bonds, and hydrates small or highly charged ions too weakly, so without outer waters a reaction that neutralises charge is often too favourable by many powers of ten.", "structures": "The learned potential OrbMol-v2, with a cheap continuum and corrections from DFT, searched the number of bound waters, the donors, the protons' places, the shape and the conformation. The lowest forms were then relaxed in B3LYP-D4 by PySCF, in C-PCM water with SMD's radii, with def2-SVP on H to F, def2-TZVP on heavier atoms (less the main groups' f functions), and diffuse functions on N, chalcogens and halogens. They were ranked by their free energy in ωB97M-V, the main method, less 8 kJ/mol for each bound water, which is our estimate of its gain from outer waters. The lowest was given outer waters, as were any close second and any likely form with one or two more bound waters, which may last only among outer ones. The lowest of those was then taken, by that method and the potential's vibrations, or by DFT's own where those were in doubt. It's used in every method. The model with no outer waters uses the form from which that cluster was begun, which needn't be its own lowest. Except under its clusters, a species is described below as it is with no outer waters.", "outer_waters": "The learned potential searched about 250 arrangements of the outer waters on that form, and B3LYP-D4 relaxed the whole of the likeliest cluster in which the solute keeps its protons and ligands. Its vibrations are from one-sided differences of DFT's forces, less the potential's estimate of their anharmonic error. A solute X has the chemical potential of X(H₂O)₁₂, less that of (H₂O)₁₂ at a twelfth of the liquid's concentration. One minimum so stands for the liquid's many arrangements. Bound waters may come off as it relaxes, which leaves more than 12 outer ones, and those further ones are subtracted at water's own chemical potential. The solute's conformation isn't searched again among the waters, so it may keep an inner hydrogen bond that they would really open. A free ligand, or an ion with only water's ligands, usually has the mean of two or three independent searches. Any CCSD(T) value with outer waters is ωB97M-V's, plus what CCSD(T) changes in the reaction without them, in which each proton is for this counted as H₃O⁺ less H₂O. There is none if a species has another form among the waters.", "free_energies": "All methods share the terms for nuclear motion: a rigid rotor with B3LYP-D4's unscaled harmonic vibrations, from differences of its forces, with Grimme's free-rotor entropy for modes under about 100 cm⁻¹. Small imaginary wavenumbers, which waters' nearly free turns often give, count as real. The terms include the spin's multiplicity and the symmetry number, which for a complex and its clusters is that of its donors on the nearest ideal polyhedron, halved if it's chiral and its ligand isn't. A linear complex has the whole molecule's, if that is larger. Other forms, conformers and orbital degeneracy aren't counted. Solutes are at 1 mol/L, and water is the pure liquid.", "energies": "Final energies are single points by PySCF, in the def2-TZVPD basis with density fitting, in SMD's continuum of water at 25 °C, with SMD18's radii for Br and I and at least 2 Å for each metal. Elements past Kr have def2's scalar-relativistic core potentials, and there is no other relativity, no spin–orbit coupling and no counterpoise correction. The second continuum is C-PCM, with 1.2 times the van der Waals radii (1.32 Å for H, and at least 2.4 Å for metals) and no surface tensions. The values in a vacuum are on the same structures. There most ions with two or more negative charges don't bind their last electrons, which only the basis holds in. CCSD(T) is a composite estimate of its basis limit in a vacuum, with ωB97M-V's solvation energy added: Hartree–Fock in quadruple zeta, MP2's correlation extrapolated from triple and quadruple zeta (both by PySCF), and Psi4's DLPNO-CCSD(T) less its local MP2 in triple zeta, with its normal cut-offs, but for a tight one on pairs and looser ones on triples. The bases are jun-cc-pV(n+d)Z for H, B to F and Al to Cl, cc-pwCVnZ for the d block, and aug-cc-pwCVnZ less its highest diffuse shell for the heavier p block, with core potentials from Cu on. The d block's outer cores and the heavier p block's d shells are correlated, and other cores are frozen. On 14 small reactions of ours, the local approximation was 0.014 eV (0.6% of their mean size) from canonical CCSD(T) on average, and at most 0.04 eV (3%), and bound every complex a little too weakly.", "water": "With outer waters, a water molecule's chemical potential is the step from (H₂O)₁₂ to (H₂O)₁₃, by the means of about 16 searches of each. Without them, it's that of one molecule in the continuum, at 55.34 mol/L.", "protons": "With outer waters, the proton's chemical potential is calculated, as the step from (H₂O)₁₂ to H⁺(H₂O)₁₂. Without them it isn't calculated: its hydration free energy is −1112.5 kJ/mol, which Tissandier and colleagues derived from measurements (as given by Kelly, Cramer and Truhlar, J. Phys. Chem. B 111, 408).", "properties": "Charges, spins and Wiberg's bond orders are of ωB97M-V's orbitals in SMD, in intrinsic atomic orbitals that are built on the free atoms' Hartree–Fock orbitals. The frontier levels are that calculation's too, where the lowest empty one is often a diffuse state, and the dipole is about the centre of mass.", "tests": "Of 464 species that were searched again with twice the starts, 13 came out over 14 kJ/mol lower with outer waters, which is 2.5 powers of ten in a constant, and 13 as much higher. The largest fall was 25 kJ/mol. Of 925 searches of outer waters on ions that had several, 1 ended over 25 kJ/mol above their middle one, or the lower of two. Such a stray is left out, but wouldn't be noticed in a complex with a ligand, which nearly always has only one. In 189 reactions with no outer waters, ωB97M-V/def2-QZVPPD was 2.9 kJ/mol from the main method on average (4.2% of their free energies' mean size). In 189 reactions with no outer waters, ωB97M-V by Psi4 was 0.9 kJ/mol from the main method on average (1.3% of their free energies' mean size).", "runs": "The runs below include those on rival forms, whose warnings needn't apply to the forms that are used."}, "results": [{"model": "with 12 outer waters", "equation": "[Bi(C₂H₅NO₂)(OH)(H₂O)₃]²⁺ + H₂O ⇌ [Bi(C₂H₄NO₂)(OH)(H₂O)₄]⁺ + H⁺", "known_error": "Against 183 pKa values of complexes and oxoacids that were measured, or follow from measured constants, ωB97M-V's values with 12 outer waters were 1.6 powers of ten off on average (26% of their mean size), with a mean error of −0.3. The other methods' average misses were: PBE0-D3(BJ) 2.2, r²SCAN-D4 2.6, CCSD(T) 2.1 (on 81). Between like-charged cases that differ only in the ion or the ligand, the 1548 changes were off by 55% of their measured mean size, and 90% of the 1221 of a power of ten or more had the right sign. Within one oxidation state, the 563 changes were off by 80% of their measured mean size, and 85% of the 362 of a power of ten or more had the right sign. The check of ωB97M-V, whose marks were 2 powers of ten, 50% and 85%, was missed. For the 27 with this case's charges, the mean error was −0.4, with a standard deviation of 1.6. For the 4 with this ion, the mean error was +0.4. Too few have this ligand to give an error for those.", "scatter": "Independent searches of one solute's outer waters scatter by about 6 kJ/mol, which here is a standard deviation of about 1.4 in the value.", "pKa": {"ωB97M-V": 2.2, "PBE0-D3(BJ)": 1.0, "r²SCAN-D4": 1.5}, "agreement": "The 3 methods agree in sign, and span 1.2, or 55% of ωB97M-V's value. They share the structures and the model of the water, whose errors aren't in that spread."}, {"model": "with no outer waters", "equation": "[Bi(C₂H₅NO₂)(OH)(H₂O)₃]²⁺ ⇌ [Bi(C₂H₄NO₂)(OH)(H₂O)₃]⁺ + H⁺", "known_error": "Against 184 pKa values of complexes and oxoacids that were measured, or follow from measured constants, ωB97M-V's values with no outer waters were 3.7 powers of ten off on average (61% of their mean size), with a mean error of −1.6. The other methods' average misses were: PBE0-D3(BJ) 3.7, r²SCAN-D4 3.6, LC-ωPBE-D3(BJ) 3.8, CCSD(T) 4.3 (on 98). Between like-charged cases that differ only in the ion or the ligand, the 1583 changes were off by 91% of their measured mean size, and 87% of the 1256 of a power of ten or more had the right sign. Within one oxidation state, the 564 changes were off by 118% of their measured mean size, and 85% of the 363 of a power of ten or more had the right sign. The check of ωB97M-V, whose marks were 2 powers of ten, 50% and 85%, was missed. For the 27 with this case's charges, the mean error was −3.1, with a standard deviation of 2.6. For the 4 with this ion, the mean error was −2.9. Too few have this ligand to give an error for those.", "pKa": {"ωB97M-V": -0.9, "PBE0-D3(BJ)": 1.2, "r²SCAN-D4": 1.4, "LC-ωPBE-D3(BJ)": 1.4, "CCSD(T)": 0.3}, "agreement": "The 5 methods differ in sign, and span 2.3. They share the structures and the model of the water, whose errors aren't in that spread.", "in_another_continuum": {"ωB97M-V in C-PCM": -4.2}}], "free_energy's_parts_kJ_per_mol": {"ωB97M-V energy in a vacuum": 718.6, "ωB97M-V SMD solvation": 444.6, "the protons' cited hydration": -1112.5, "B3LYP-D4 nuclear motion, with spin and symmetry": -55.6, "total with no outer waters": -4.9, "ωB97M-V change to the model with outer waters": 17.7, "total with 12 outer waters": 12.8}, "species": [{"species": "[Bi(C₂H₅NO₂)(OH)(H₂O)₃]²⁺", "spin": "singlet", "coordination_number": 6, "shape": "distorted pentagonal pyramidal", "opposite_each_other": ["H₂O and H₂O", "H₂O and carboxyl O of C₂H₅NO₂"], "bonds_to_the_centre": [{"donor": "carboxyl O of C₂H₅NO₂", "B3LYP-D4_lengths_Å": [2.476, 2.559], "ωB97M-V_bond_orders": [0.26, 0.21]}, {"donor": "OH", "B3LYP-D4_lengths_Å": [2.112], "ωB97M-V_bond_orders": [0.74]}, {"donor": "H₂O", "B3LYP-D4_lengths_Å": [2.498, 2.515, 2.517], "ωB97M-V_bond_orders": [0.24, 0.23, 0.23]}], "ωB97M-V_charges_e": {"Bi": 1.79, "C₂H₅NO₂": 0.32, "H₂O, on average": 0.14, "OH": -0.53}, "the_ligands'_movable_protons_are_on": {"amine N": 1}, "most_positive_proton": {"on": "O", "ωB97M-V_charge_e": 0.435, "B3LYP-D4_bond_length_Å": 0.973}, "ωB97M-V_levels_eV": {"highest filled": -10.741, "lowest empty": 0.558}, "ωB97M-V_dipole_D": 14.94, "ωB97M-V_SMD_solvation_energy_kJ_per_mol": -868.0, "CCSD_T1_diagnostic": 0.0144, "B3LYP-D4_zero_point_energy_kJ_per_mol": 440.4, "symmetry_number": 1, "searched": {"relaxations by the learned potential": 704, "constitutions ranked by DFT": 117, "forms that DFT began to relax": 31}, "other_forms": [{"form": "[Bi(C₂H₄NO₂)(H₂O)₅]²⁺", "spin": "singlet", "shape": "pentagonal bipyramidal", "donors": {"amine N of C₂H₄NO₂": 1, "carboxyl O of C₂H₄NO₂": 1, "H₂O": 5}, "free_energy_above_it_with_no_outer_waters_kJ_per_mol": {"ωB97M-V": 10.5, "PBE0-D3(BJ)": 7.3, "r²SCAN-D4": 13.7, "LC-ωPBE-D3(BJ)": 10.8}}, {"form": "[Bi(C₂H₅NO₂)(OH)(H₂O)₃]²⁺", "spin": "singlet", "shape": "square pyramidal", "donors": {"carboxyl O of C₂H₅NO₂": 1, "OH": 1, "H₂O": 3}, "the_ligands'_movable_protons_are_on": {"amine N": 1}, "free_energy_above_it_with_no_outer_waters_kJ_per_mol": {"ωB97M-V": 8.2, "PBE0-D3(BJ)": 2.9, "r²SCAN-D4": 7.8, "LC-ωPBE-D3(BJ)": 5.0}}], "B3LYP-D4_harmonic_wavenumbers_cm⁻¹": "35 46 50 61 70 74 81 85 96 99 110 118 131 150 174 193 213 220 234 259 285 442 444 445 507 520 523 532 544 600 685 892 913 929 1045 1103 1106 1330 1358 1408 1490 1506 1566 1572 1572 1575 1576 1590 3108 3174 3407 3488 3489 3732 3734 3735 3774 3810 3812 3813", "B3LYP-D4_atoms_Å": "Bi 0.000 0.000 0.000; N -0.611 5.116 0.361; C -0.176 4.308 -0.805; C -0.107 2.834 -0.468; O 0.269 2.039 -1.378; O -0.416 2.430 0.684; H 0.041 5.026 1.154; H -1.542 4.832 0.697; H -0.888 4.464 -1.626; H 0.814 4.659 -1.127; O 0.698 -2.384 0.397; O 2.019 0.279 0.554; O 0.903 -0.796 -2.188; O -0.339 -0.231 2.483; H -0.662 6.114 0.113; H 0.300 -2.743 1.208; H 1.659 -2.455 0.532; H 2.331 1.151 0.260; H 0.509 -1.640 -2.469; H 0.713 -0.169 -2.907; H 0.473 -0.004 2.968; H -1.015 0.383 2.818", "forms_compared_with_outer_waters": {"about": "Each is from its own search, and as DFT left it. Their free energies are by ωB97M-V and the learned potential's vibrations, and are unsure by about 10 kJ/mol. ", "forms": [{"form": "[Bi(C₂H₅NO₂)(OH)(H₂O)₃]²⁺", "spin": "singlet", "shape": "pentagonal pyramidal", "donors": {"carboxyl O of C₂H₅NO₂": 2, "H₂O": 3, "OH": 1}, "the_ligands'_movable_protons_are_on": {"amine N": 1}, "free_energy_kJ_per_mol": 0}, {"form": "[Bi(C₂H₄NO₂)(H₂O)₆]²⁺", "spin": "singlet", "shape": "square antiprismatic", "donors": {"amine N of C₂H₄NO₂": 1, "carboxyl O of C₂H₄NO₂": 1, "H₂O": 6}, "free_energy_kJ_per_mol": 3}, {"form": "[Bi(C₂H₄NO₂)(H₂O)₅]²⁺", "spin": "singlet", "shape": "pentagonal bipyramidal", "donors": {"amine N of C₂H₄NO₂": 1, "carboxyl O of C₂H₄NO₂": 1, "H₂O": 5}, "free_energy_kJ_per_mol": 3}]}, "its_clusters_with_outer_waters": [{"hydrogen_bonds_given_to_the_outer_waters": 10, "hydrogen_bonds_taken_from_them": 4, "ωB97M-V_charge_on_them_e": 0.46, "B3LYP-D4_bonds_to_the_centre_Å": {"carboxyl O of C₂H₅NO₂": [2.499, 2.722], "OH": [2.147], "H₂O": [2.401, 2.412, 2.507]}, "ωB97M-V_chemical_potential_less_that_with_no_outer_waters_kJ_per_mol": -22.6}], "the_first_cluster's_B3LYP-D4_atoms_Å": "Bi 0.000 0.000 0.000; N -1.203 4.820 -0.696; C -1.132 3.890 -1.844; C -0.879 2.466 -1.377; O -0.252 1.676 -2.129; O -1.280 2.134 -0.226; H -0.351 4.720 -0.109; H -2.016 4.624 -0.069; H -2.084 3.925 -2.395; H -0.326 4.209 -2.516; O 1.207 -1.807 1.045; O 1.635 1.329 0.415; O 1.372 -0.875 -1.907; O -0.701 0.527 2.235; H -1.276 5.807 -1.027; H 0.820 -2.120 1.907; H 2.187 -1.679 1.221; H 2.301 1.291 -0.310; H 1.841 -1.749 -1.795; H 0.788 -0.916 -2.706; H -0.066 0.279 2.960; H -0.875 1.498 2.373; O 2.921 -3.035 -1.583; H 3.720 -2.513 -1.333; H 2.683 -3.528 -0.782; O 1.079 -0.049 4.195; H 1.873 0.355 3.756; H 0.948 0.428 5.028; O -1.045 3.178 2.665; H -0.275 3.531 2.147; H -0.882 3.426 3.588; O 3.417 0.875 -1.695; H 2.681 0.289 -2.001; H 3.588 1.500 -2.415; O -0.476 -0.500 -3.846; H -0.181 -0.319 -4.751; H -0.559 0.380 -3.422; O 0.967 3.893 0.982; H 1.252 2.972 0.733; H 1.761 4.341 1.308; O 3.784 -1.493 1.630; H 3.725 -0.596 2.029; H 4.285 -1.381 0.791; O 0.351 -2.598 3.483; H -0.610 -2.675 3.576; H 0.582 -1.735 3.899; O -3.186 4.269 1.286; H -3.511 5.064 1.736; H -2.494 3.899 1.883; O 4.922 -1.256 -0.880; H 5.860 -1.279 -1.121; H 4.555 -0.414 -1.243; O 3.040 0.955 2.650; H 3.553 1.749 2.861; H 2.514 1.165 1.826; O -1.430 7.462 -1.722; H -0.601 7.966 -1.714; H -2.058 8.021 -1.237"}, {"species": "[Bi(C₂H₄NO₂)(OH)(H₂O)₃]⁺", "spin": "singlet", "coordination_number": 6, "shape": "pentagonal pyramidal", "bonds_to_the_centre": [{"donor": "carboxyl O of C₂H₄NO₂", "B3LYP-D4_lengths_Å": [2.323], "ωB97M-V_bond_orders": [0.37]}, {"donor": "amine N of C₂H₄NO₂", "B3LYP-D4_lengths_Å": [2.431], "ωB97M-V_bond_orders": [0.4]}, {"donor": "OH", "B3LYP-D4_lengths_Å": [2.123], "ωB97M-V_bond_orders": [0.71]}, {"donor": "H₂O", "B3LYP-D4_lengths_Å": [2.595, 2.607, 2.725], "ωB97M-V_bond_orders": [0.19, 0.18, 0.14]}], "ωB97M-V_charges_e": {"Bi": 1.73, "C₂H₄NO₂": -0.49, "H₂O, on average": 0.1, "OH": -0.54}, "most_positive_proton": {"on": "O", "ωB97M-V_charge_e": 0.428, "B3LYP-D4_bond_length_Å": 0.972}, "ωB97M-V_levels_eV": {"highest filled": -10.269, "lowest empty": 0.623}, "ωB97M-V_dipole_D": 17.7, "ωB97M-V_SMD_solvation_energy_kJ_per_mol": -423.4, "CCSD_T1_diagnostic": 0.015, "B3LYP-D4_zero_point_energy_kJ_per_mol": 403.0, "symmetry_number": 0.5, "searched": {"relaxations by the learned potential": 176, "constitutions ranked by DFT": 32, "forms that DFT began to relax": 9}, "other_forms": [{"form": "[Bi(C₂H₄NO₂)(OH)(H₂O)₂]⁺", "spin": "singlet", "shape": "square pyramidal", "donors": {"amine N of C₂H₄NO₂": 1, "carboxyl O of C₂H₄NO₂": 1, "OH": 1, "H₂O": 2}, "free_energy_above_it_with_no_outer_waters_kJ_per_mol": {"ωB97M-V": -4.7, "PBE0-D3(BJ)": -6.5, "r²SCAN-D4": -2.9, "LC-ωPBE-D3(BJ)": -8.4}}, {"form": "[Bi(C₂H₄NO₂)(OH)(H₂O)]⁺", "spin": "singlet", "shape": "seesaw", "donors": {"amine N of C₂H₄NO₂": 1, "carboxyl O of C₂H₄NO₂": 1, "H₂O": 1, "OH": 1}, "free_energy_above_it_with_no_outer_waters_kJ_per_mol": {"ωB97M-V": -0.6, "PBE0-D3(BJ)": -3.0, "r²SCAN-D4": 2.8, "LC-ωPBE-D3(BJ)": -6.4}}], "B3LYP-D4_harmonic_wavenumbers_cm⁻¹": "68i 41 44 62 67 72 91 96 104 112 126 143 156 170 177 185 192 232 264 339 370 403 404 409 480 484 496 506 579 609 720 868 908 942 1074 1083 1161 1313 1344 1378 1426 1566 1570 1572 1580 1641 3079 3140 3477 3551 3742 3743 3753 3780 3821 3822 3832", "B3LYP-D4_atoms_Å": "Bi 0.000 0.000 0.000; N -2.136 0.793 0.846; C -2.431 0.261 2.184; C -1.742 -1.078 2.454; O -0.759 -1.406 1.687; O -2.129 -1.769 3.405; H -2.135 1.816 0.843; H -2.848 0.496 0.171; H -3.512 0.143 2.344; H -2.054 0.966 2.940; O -0.588 2.162 -1.333; O 2.206 0.983 -1.262; O 2.047 -1.421 0.723; O 0.715 1.332 1.491; H 0.232 2.454 -1.766; H -1.207 1.986 -2.062; H 2.306 0.571 -2.135; H 3.009 0.726 -0.779; H 1.775 -2.048 1.413; H 2.374 -1.975 -0.006; H 1.677 1.431 1.401", "forms_compared_with_outer_waters": {"about": "Each is from its own search, and as DFT left it. Their free energies are by ωB97M-V and the learned potential's vibrations, and are unsure by about 10 kJ/mol. ", "forms": [{"form": "[Bi(C₂H₄NO₂)(OH)(H₂O)₄]⁺", "spin": "singlet", "shape": "capped trigonal prismatic", "donors": {"amine N of C₂H₄NO₂": 1, "carboxyl O of C₂H₄NO₂": 1, "H₂O": 4, "OH": 1}, "free_energy_kJ_per_mol": 0}, {"form": "[Bi(C₂H₄NO₂)(OH)(H₂O)₂]⁺", "spin": "singlet", "shape": "square pyramidal", "donors": {"amine N of C₂H₄NO₂": 1, "carboxyl O of C₂H₄NO₂": 1, "OH": 1, "H₂O": 2}, "free_energy_kJ_per_mol": 1}, {"form": "[Bi(C₂H₄NO₂)(OH)(H₂O)₃]⁺", "spin": "singlet", "shape": "pentagonal pyramidal", "donors": {"amine N of C₂H₄NO₂": 1, "carboxyl O of C₂H₄NO₂": 1, "H₂O": 3, "OH": 1}, "free_energy_kJ_per_mol": 6}]}, "its_clusters_with_outer_waters": [{"its_form_in_this_cluster": {"form": "[Bi(C₂H₄NO₂)(OH)(H₂O)₄]⁺", "spin": "singlet", "shape": "capped trigonal prismatic", "donors": {"amine N of C₂H₄NO₂": 1, "carboxyl O of C₂H₄NO₂": 1, "H₂O": 4, "OH": 1}}, "hydrogen_bonds_given_to_the_outer_waters": 9, "hydrogen_bonds_taken_from_them": 8, "ωB97M-V_charge_on_them_e": 0.02, "B3LYP-D4_bonds_to_the_centre_Å": {"carboxyl O of C₂H₄NO₂": [2.334], "amine N of C₂H₄NO₂": [2.442], "OH": [2.206], "H₂O": [2.601, 2.603, 2.741, 2.763]}, "ωB97M-V_chemical_potential_less_that_with_no_outer_waters_kJ_per_mol": -11.9}], "the_first_cluster's_B3LYP-D4_atoms_Å": "Bi 0.000 0.000 0.000; N -1.841 1.160 1.110; C -2.157 0.598 2.428; C -1.754 -0.868 2.556; O -0.911 -1.320 1.695; O -2.215 -1.553 3.481; H -1.591 2.151 1.192; H -2.643 1.100 0.477; H -3.226 0.693 2.665; H -1.594 1.145 3.199; O -0.826 1.699 -1.791; O 2.146 0.931 -1.427; O 1.818 -1.794 0.490; O 1.094 1.188 1.502; H -0.577 2.638 -1.552; H -1.812 1.647 -1.821; H 1.870 0.609 -2.313; H 2.934 0.397 -1.156; H 1.800 -2.098 1.436; H 1.544 -2.574 -0.059; H 2.024 1.251 1.231; O -2.169 -1.272 -1.145; H -2.504 -1.982 -0.576; H -1.657 -1.721 -1.875; O -0.105 3.578 1.631; H 0.443 2.747 1.663; H 0.217 4.147 2.345; O -3.477 1.058 -1.638; H -3.174 0.122 -1.552; H -4.070 1.077 -2.404; O -0.023 4.144 -1.061; H -0.045 4.050 -0.079; H 0.933 4.061 -1.293; O 0.764 -3.784 -1.012; H 0.058 -3.989 -0.342; H 1.228 -4.617 -1.183; O 4.108 -0.605 -0.340; H 3.368 -1.165 0.005; H 4.625 -1.186 -0.918; O 1.740 -2.483 3.120; H 1.557 -1.581 3.501; H 2.588 -2.760 3.497; O -0.543 -2.312 -2.998; H 0.031 -2.828 -2.388; H -0.047 -1.495 -3.230; O -0.622 -3.918 3.731; H -1.240 -3.156 3.681; H 0.252 -3.504 3.563; O 0.597 0.181 -3.582; H -0.005 0.811 -3.118; H 0.651 0.483 -4.501; O -1.167 -3.931 0.867; H -1.125 -2.972 1.090; H -0.964 -4.335 1.734; O 1.092 0.010 3.921; H 1.741 0.477 4.468; H 1.096 0.485 3.044; O 2.605 3.613 -1.734; H 2.520 2.637 -1.596; H 3.257 3.907 -1.080"}], "run_times": ["a search by a learned potential (OrbMol-v2, with a cheap continuum), with single points by B3LYP-D4 in C-PCM water in PySCF, 3 runs (3 to 28 atoms): 18 to 642 s each on 8 vCPUs (AMD EPYC).", "relaxation of the likeliest forms by B3LYP-D4 in C-PCM water, in PySCF, 4 runs (25 to 27 atoms): 789 to 1,224 s each on 8 vCPUs (AMD EPYC).", "a search by a learned potential (OrbMol-v2, with a cheap continuum), with single points and forces by B3LYP-D4 in C-PCM water in PySCF, 3 runs (28 to 31 atoms): 732 to 1,175 s each on 8 vCPUs (AMD EPYC, Intel Xeon).", "relaxation of the likeliest forms by B3LYP-D4 in C-PCM water, in PySCF (31 atoms): 1,631 s on 16 vCPUs (AMD EPYC).", "relaxation of the likeliest forms by B3LYP-D4 in C-PCM water, in PySCF (3 atoms): 17 s on 4 vCPUs (AMD EPYC).", "vibrations by B3LYP-D4 in C-PCM water, in PySCF (3 atoms): 5 s on 4 vCPUs (AMD EPYC).", "def2-TZVPD single points in PySCF, in four functionals in SMD water, and in ωB97M-V also in C-PCM and a vacuum, 15 runs (3 to 25 atoms): 11 to 1,548 s each on 4 vCPUs (AMD EPYC, Intel Xeon).", "def2-TZVPD single points in PySCF, in four functionals in SMD water, and in ωB97M-V also in C-PCM and a vacuum, 2 runs (28 to 31 atoms): 837 to 1,140 s each on 8 vCPUs (Intel Xeon).", "vibrations by B3LYP-D4 in C-PCM water, in PySCF, 6 runs (15 to 25 atoms): 180 to 718 s each on 16 vCPUs (AMD EPYC).", "a search for forms with more bound waters by a learned potential (OrbMol-v2, with a cheap continuum), with single points by B3LYP-D4 in C-PCM water in PySCF, 2 runs (27 to 28 atoms): 74 to 198 s each on 8 vCPUs (AMD EPYC, Intel Xeon).", "a search of outer waters by a learned potential (OrbMol-v2, with a cheap continuum), 6 runs (54 to 64 atoms): 614 to 1,311 s each on 32 vCPUs (AMD EPYC, Intel Xeon).", "relaxation with outer waters by B3LYP-D4 in C-PCM water, in PySCF, 5 runs (54 to 61 atoms): 701 to 1,923 s each on 16 vCPUs (AMD EPYC, Intel Xeon).", "def2-TZVPD single points in PySCF, in three functionals in SMD water, 6 runs (54 to 64 atoms): 761 to 1,507 s each on 32 vCPUs (AMD EPYC, Intel Xeon).", "relaxation with outer waters by B3LYP-D4 in C-PCM water, in PySCF (64 atoms): 646 s on 32 vCPUs (AMD EPYC).", "vibrations with outer waters by B3LYP-D4 in C-PCM water, in PySCF, 6 runs (58 to 60 atoms): 1,959 to 2,894 s each on 32 vCPUs (AMD EPYC, Intel Xeon)."]}